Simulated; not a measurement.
{"formula": "Hf3Zn2", "space_group": "P4/mmm", "property": "optical response and colour of a metal", "method": {"name": "r²SCAN", "program": "dft", "known_error": "In our tests on 21 metals, its reflectance near 633 nm missed the measured one by 4 percentage points in the median, but by 19 to 28 in copper, TiN and AuAl₂, and in an earlier test by 38 in VN."}, "notes": ["The spectrum is that of independent particles, without local fields or spin–orbit coupling. The free electrons' damping isn't calculated, but taken as 0.1 eV. The transitions between bands are smeared by 0.1 eV, and their lifetimes, which would smooth peaks and dips, are left out.", "A reflectance is a flat surface's at normal incidence, and the colour is that of its mirror reflection in daylight. They and ε are means over polarisations. The film is free-standing and has that mean ε, and the sunlight is AM1.5G. The sphere is far smaller than the wavelength, and a value for a range is a mean over photon energy.", "The lowest plasmon is taken as the first energy at which ε₁ rises through zero with an ε₂ under 2, or under 5 if that zero is sharp. The strongest peak of energy loss can lie far higher. Over 8 eV ε₁ often grazes zero, so the plasmon can be many eV wide, and another zero could have counted. Its energy hasn't been tested against measurement."], "values": {"unscreened_plasma_energy_of_free_electrons_eV": 2.76, "least_unscreened_plasma_energy_over_polarisations_eV": 1.26, "polarisation_of_plasmon_and_onset": "across c", "lowest_plasmon_eV": 16.28, "interband_onset_eV": null, "reflectance_percent": {"450 nm": 55, "550 nm": 54, "633 nm": 54, "650 nm": 54}, "permittivity_at_633_nm": {"ε1": 4.2, "ε2": 23}, "interband_ε2": {"0.5 eV": 40, "0.75 eV": 40, "1 eV": 41, "1.25 eV": 26, "1.5 eV": 23, "2 eV": 23, "3 eV": 15, "5 eV": 7.0}, "colour_CIELAB": {"L*": 78, "a*": 0, "b*": -1, "C*": 1}, "sunlight_absorbed_by_an_opaque_piece_percent": 44, "daylight_through_a_10_nm_film_percent": 20, "width_of_hyperbolic_range_eV": 0.0, "absorption_of_a_small_sphere_in_water_um2_per_um3": {"400 to 700 nm": 13, "700 to 1350 nm": 4.8}, "mean_interband_ε2_from_800_to_2500_nm": 33}, "structure": {"cell": {"a": 3.254, "c": 17.603}, "sites": [["Hf", "1a", 0, 0, 0], ["Hf", "1d", 0.5, 0.5, 0.5], ["Hf", "2g", 0, 0, 0.1887], ["Hf", "2g", 0, 0, 0.3811], ["Zn", "2h", 0.5, 0.5, 0.094], ["Zn", "2h", 0.5, 0.5, 0.2833]], "relaxed_in": "r²SCAN", "starting_structure": "a calculated one from the Alexandria database"}, "ground_state": {"method": "r²SCAN", "program": "dft", "energy_above_hull_meV_per_atom": 34, "magnetic_order": "none"}, "notes_on_the_results": {"notes": ["The free electrons' plasma energy is 2.76 eV (3.3 across c and 1.3 along c). The plasmon is given for light polarised across c, where the crystal conducts best. That polarisation's ε₁ first rises through zero at 0.63 eV, but with an ε₂ of 31 that is too damped to count as a plasmon. The lowest zero that is sharp, or has little loss, is the plasmon at 16.28 eV.", "For light polarised across c, the ε₂ of the transitions between bands is already over 1 at 0.3 eV, the lowest energy that is looked at, so no onset is given. A clear window, in which it stays under 1 just above the plasmon, is looked for only where the plasmon lies under 5 eV.", "The absorption of a small sphere of it in water has no strong, clear peak between 0.5 and 5 eV, but rises to 72 μm² per μm³ by 5 eV. The sphere's plasmon needs ε₁ near −3.5 and a small ε₂.", "From 7.16 eV to 7.75 eV, ε₁ is negative for one polarisation and positive for another, and that is the widest of several such stretches. But to count as hyperbolic it has to be larger in size than ε₂ in both, and no such range is 0.05 eV wide. Within that stretch it comes nearest at 7.63 eV, where ε is 0.71 + 5.4i across c and −0.64 + 4.6i along c."]}, "run_times": {"this_property": ["r²SCAN single point with independent-particle optics (10 atoms, 507 k-points, 189 bands, k·p interpolation between the k-points): 2.1 min on 4 vCPUs (Intel Xeon)."]}}